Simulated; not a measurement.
{"formula": "Co3Ni", "space_group": "Pm-3m", "property": "optical response and colour of a metal", "method": {"name": "r²SCAN", "program": "dft", "known_error": "In our tests on 21 metals, its reflectance near 633 nm missed the measured one by 4 percentage points in the median, but by 19 to 28 in copper, TiN and AuAl₂, and in an earlier test by 38 in VN."}, "notes": ["The spectrum is that of independent particles, without local fields or spin–orbit coupling. The free electrons' damping isn't calculated, but taken as 0.1 eV. The transitions between bands are smeared by 0.1 eV, and their lifetimes, which would smooth peaks and dips, are left out.", "A reflectance is a flat surface's at normal incidence, and the colour is that of its mirror reflection in daylight. They and ε are means over polarisations. The film is free-standing and has that mean ε, and the sunlight is AM1.5G. The sphere is far smaller than the wavelength, and a value for a range is a mean over photon energy. The dip is the lowest clear local minimum from 390 to 750 nm, and its place is only rough.", "These are the figures of the magnetic order that is given, and can change much with that order. The plasma energy and colour can be far off if the moments are false.", "The lowest plasmon is taken as the first energy at which ε₁ rises through zero with an ε₂ under 2, or under 5 if that zero is sharp. The strongest peak of energy loss can lie far higher. Over 8 eV ε₁ often grazes zero, so the plasmon can be many eV wide, and another zero could have counted. Its energy hasn't been tested against measurement.", "The remaining notes are on the crystal's structure and ground state.", "r²SCAN puts the magnetic metals Cr, Fe and Co too low in energy beside many of their compounds, so one that has been made can seem unstable, most of all where that element is among its competing phases.", "r²SCAN can give a metal moments that are too large, or that the real one lacks, and can choose the wrong order."], "caution": "The crystal's structure or ground state is in some doubt; see the notes after the results.", "values": {"unscreened_plasma_energy_of_free_electrons_eV": 7.22, "lowest_plasmon_eV": 11.94, "interband_onset_eV": null, "reflectance_percent": {"450 nm": 58, "550 nm": 57, "633 nm": 64, "650 nm": 66}, "permittivity_at_633_nm": {"ε1": -9.6, "ε2": 17}, "dip_in_reflectance": {"wavelength_nm": 470, "reflectance_percent": 55}, "interband_ε2": {"0.5 eV": 72, "0.75 eV": 41, "1 eV": 35, "1.25 eV": 24, "1.5 eV": 22, "2 eV": 17, "3 eV": 18, "5 eV": 4.0}, "plasmonic_quality_−ε1/ε2_at_633_nm": 0.56, "colour_CIELAB": {"L*": 81, "a*": 4, "b*": 1, "C*": 4}, "sunlight_absorbed_by_an_opaque_piece_percent": 29, "daylight_through_a_10_nm_film_percent": 24, "absorption_of_a_small_sphere_in_water_um2_per_um3": {"400 to 700 nm": 13, "700 to 1350 nm": 3.6}, "mean_interband_ε2_from_800_to_2500_nm": 35}, "structure": {"cell": {"a": 3.498}, "sites": [["Co", "3c", 0, 0.5, 0.5], ["Ni", "1a", 0, 0, 0]], "relaxed_in": "r²SCAN", "starting_structure": "a calculated one from the Materials Project"}, "ground_state": {"method": "r²SCAN", "program": "dft", "energy_above_hull_meV_per_atom": 14, "magnetic_order": "ferromagnetic"}, "notes_on_the_results": {"notes": ["The mean ε₁ first rises through zero at 6.42 eV, but with an ε₂ of 4.1 that is too damped to count as a plasmon. With such a loss a zero counts only if its width is under a fifth of its energy, and this one's width is 2.43 eV. The lowest zero that is sharp, or has little loss, is the plasmon at 11.94 eV.", "Up to 8 eV, the mean ε₂ of the transitions between bands has local peaks of 22 at 2.8 eV and 6.2 at 7.0 eV. It is already over 1 at 0.3 eV, the lowest energy that is looked at, so no onset is given. A clear window, in which it stays under 1 just above the plasmon, is looked for only where the plasmon lies under 5 eV.", "Between 0.5 and 5 eV, a small sphere of it in water absorbs with its most prominent peak at 2.58 eV, where its cross-section for each volume is 16 μm² per μm³ and ε is −3.2 + 18i. By 5 eV that cross-section has risen further, to 134. The sphere's plasmon needs ε₁ near −3.5 and a small ε₂.", "The remaining notes are on the crystal's structure and ground state.", "The crystal lies 14 meV per atom above another structure of this formula, one from the Materials Project in space group P6_3/mmc."]}, "run_times": {"this_property": ["r²SCAN single point with independent-particle optics (4 atoms, 5,324 k-points, 35 empty bands, spin-polarised): 10 min on 4 vCPUs (AMD EPYC)."]}}